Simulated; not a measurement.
{"material": "amorphous SiO₂/largely crystalline HfO₂ with an oxide layer of 75% Ge and 25% Po", "family": "dipole layers between amorphous silica and largely crystalline hafnia", "design": {"dopant": "Po", "codopant": "Ge", "share": 75}, "added_cations_1e14_per_cm2": {"Ge": 5.44, "Po": 1.81}, "method": "Learned potentials made this structure. NEP89 quenched the two films, and PET-MAD relaxed them, and then, with every mass set to 25 u, melted the middle of the stack at 5000 K, held it at 3200 K for 4.5 ps, cooled it to 1400 K in 9 ps and then to 100 K, and relaxed it. r²SCAN at 500 eV (PAW, Γ point, dipole correction) then relaxed it for up to 12 steps, towards 0.12 eV/Å. Atoms tagged 0 stayed where the potentials put them, and those tagged 2 moved as one body. The undoped stacks' and crystalline oxides' values were calculated beforehand in the DFT code, with the same PAW files. A threshold shift is the vacuum step of a blank, which is the same stack with a layer of HfO₂, less this stack's.", "check_against_measurements": "This method missed its check: for six elements, differences between mean shifts were 0.32 V off, where 0.25 was allowed and predicting no change gives 0.44. That supports a large change's direction, and not its size. The other quantities are unchecked. No measured shift was compared for Ge. No measured shift was compared for Po.", "limits": "There is no silicon channel, gate metal or fixed charge, and the layer was put at the interface by hand. The potentials have no explicit long-range electrostatics. PET-MAD's energies favour large dipoles more than r²SCAN's do, so it probably exaggerates differences between layers. The slab's free faces can set its gap. The melt's height is fixed by an assumed volume for each oxide, which the added thickness mostly repeats.", "note": "This is one small glass. Its step scatters from glass to glass by 0.6 to 1.2 V, depending on the layer, so only the mean of many is a prediction. A state's shares are as the DFT code divides it among the atoms, and another division would give other shares.", "zero_of_the_shifts": "The blank only adds HfO₂ to HfO₂, which should shift nothing, yet its vacuum step lies 0.26 ± 0.05 V from that of the stack with no layer, for an unknown cause. So the zero of these shifts is unsure by about that much, and those from the blank were mostly more negative than the measured ones.", "threshold_shift_of_all_cells_V": {"mean": -0.609, "standard_error": 0.074, "cells": 126, "mean_from_the_stack_with_no_layer": -0.348}, "r2SCAN": {"vacuum_step_hafnia_less_silica_eV": -1.025, "slab_gap_eV": 1.008, "highest_filled_state_shares": {"O": 0.95, "Si": 0.0, "Hf": 0.05, "Ge": 0.0, "Po": 0.0}, "lowest_empty_state_shares": {"O": 0.45, "Si": 0.01, "Hf": 0.01, "Ge": 0.01, "Po": 0.52}, "threshold_shift_V": -0.881, "largest_force_left_eV_per_angstrom": 0.428, "dopants": {"Ge": {"effective_coordination_number": 4.17, "oxygen_bond_angstrom": 1.783, "share_of_its_oxygens_on_Si": 0.45, "share_of_its_oxygens_on_Hf": 0.36}, "Po": {"effective_coordination_number": 3.12, "oxygen_bond_angstrom": 2.086, "share_of_its_oxygens_on_Si": 0.29, "share_of_its_oxygens_on_Hf": 0.57}}, "Si_O_Si_bridges": 42, "oxygens_on_one_Si": 12, "O_O_bonds": 0}, "structure_from_the_learned_potentials": {"cell_angstrom": [10.5, 10.5, 29.0], "elements": "O O O O O Si O Si O O O O Si O Si O Si O Si O O O O Si O Si Si Si O Si O O O Si O Si Si O Si Si O O Si O O Si O Si O O O O O O O Si Si O O O O Si O O O O O O Si O O Si O Hf O O O O Hf Hf O O Hf O O Hf O O Hf O Hf O O O O O Hf O Hf O O O O O O O Hf O O O Hf Hf Hf O O Hf O Hf Hf O O O Hf Hf Hf O O O O O O Hf Hf Hf O O Hf O O O O O O Hf Ge O O Po O O O Po Ge O Ge O O O O O O O O Ge Ge Ge O O", "tags": "000101110101011001100000000101101110000000101101110011000101111110111101122221211211221121212222121122221221211221121212221111222112111211111212111111111111111111111111", "positions_angstrom": [[1.98, 3.914, 7.818], [7.871, 2.614, 7.936], [5.545, 5.747, 6.44], [5.199, 8.327, 10.433], [4.013, 0.08, 5.86], [1.24, 1.768, 11.987], [4.812, 2.552, 10.579], [2.057, 4.716, 11.079], [9.98, 6.447, 5.058], [7.896, 0.983, 14.019], [4.756, 4.007, 8.208], [6.83, 1.163, 11.293], [0.583, 4.335, 8.548], [7.285, 9.566, 9.695], [4.026, 9.17, 11.199], [0.914, 9.46, 8.798], [7.845, 2.907, 6.321], [1.713, 3.289, 11.745], [2.002, 0.017, 9.386], [8.814, 4.104, 5.8], [8.344, 1.584, 5.486], [6.611, 7.559, 8.117], [1.002, 4.284, 5.404], [5.262, 9.753, 6.476], [1.362, 9.98, 6.284], [8.335, 0.04, 6.008], [10.143, 5.045, 5.899], [9.286, 0.542, 13.249], [5.351, 8.254, 5.853], [9.223, 6.922, 12.659], [10.212, 1.728, 12.548], [2.798, 0.661, 8.112], [2.029, 5.821, 12.247], [7.946, 0.16, 10.695], [4.574, 0.072, 11.84], [9.176, 7.733, 5.697], [5.084, 4.227, 6.638], [10.095, 8.07, 6.993], [2.203, 3.553, 6.23], [0.196, 9.522, 7.349], [6.27, 3.27, 6.07], [4.989, 9.603, 8.063], [5.334, 1.514, 11.734], [9.394, 0.018, 7.263], [8.919, 1.063, 9.791], [4.846, 4.034, 9.848], [2.123, 1.965, 5.925], [6.95, 7.766, 14.265], [8.824, 10.154, 11.947], [3.51, 4.767, 10.378], [6.756, 10.362, 6.347], [8.835, 9.25, 5.079], [7.179, 8.995, 15.284], [0.104, 10.138, 17.985], [10.26, 2.956, 8.72], [2.582, 0.539, 6.512], [6.294, 7.138, 6.57], [3.035, 9.516, 10.024], [7.734, 7.048, 5.889], [7.996, 7.933, 13.031], [8.389, 3.601, 10.366], [7.534, 4.64, 11.246], [7.119, 3.967, 12.644], [5.312, 7.794, 13.916], [1.431, 1.005, 10.543], [10.331, 5.324, 7.501], [6.161, 4.878, 10.364], [0.928, 5.045, 9.949], [8.811, 2.55, 9.236], [9.934, 6.255, 13.982], [3.7, 4.014, 5.822], [6.014, 8.756, 9.079], [10.094, 8.357, 16.003], [1.829, 7.268, 22.414], [5.326, 0.585, 23.942], [0.078, 0.899, 22.115], [5.326, 3.392, 23.88], [1.852, 4.725, 20.067], [8.83, 2.018, 22.409], [5.363, 0.906, 18.447], [8.796, 5.864, 16.571], [1.826, 0.586, 23.937], [3.576, 3.607, 19.746], [3.595, 10.268, 18.14], [5.33, 8.646, 23.888], [5.33, 7.27, 22.418], [1.539, 0.541, 16.18], [8.908, 10.019, 20.006], [3.58, 9.934, 23.513], [1.849, 7.498, 20.254], [0.08, 9.936, 23.511], [4.551, 4.759, 13.92], [3.578, 0.9, 22.122], [8.829, 5.833, 23.939], [5.324, 5.832, 23.941], [7.083, 8.678, 21.936], [1.878, 0.978, 18.508], [0.078, 6.152, 22.12], [8.796, 0.958, 18.599], [5.279, 7.518, 20.286], [1.827, 5.832, 23.935], [3.578, 6.153, 22.119], [1.825, 3.393, 23.874], [7.078, 6.153, 22.126], [3.56, 2.235, 18.223], [3.572, 3.422, 21.924], [0.076, 4.682, 23.504], [5.436, 6.144, 16.463], [0.078, 8.673, 21.933], [8.846, 7.525, 20.308], [0.084, 3.591, 19.786], [3.575, 4.682, 23.506], [5.327, 2.018, 22.412], [8.733, 4.73, 19.973], [8.804, 2.238, 20.281], [7.08, 9.936, 23.518], [5.325, 2.213, 20.192], [1.827, 2.017, 22.406], [7.086, 8.851, 19.797], [1.832, 8.644, 23.883], [8.827, 3.394, 23.878], [0.074, 3.424, 21.921], [1.808, 6.144, 18.53], [5.249, 6.236, 18.638], [0.095, 8.832, 19.798], [7.131, 2.189, 18.305], [7.077, 3.427, 21.926], [7.079, 0.903, 22.128], [8.83, 8.645, 23.891], [0.108, 4.954, 18.341], [5.755, 0.799, 16.181], [7.077, 4.683, 23.51], [7.045, 3.577, 19.754], [3.573, 8.897, 19.741], [5.31, 10.013, 19.98], [8.833, 0.586, 23.939], [8.905, 6.199, 18.577], [1.867, 2.212, 20.226], [6.92, 4.889, 18.009], [5.353, 4.76, 20.039], [0.077, 2.132, 18.357], [3.587, 8.676, 21.932], [7.092, 10.201, 18.277], [8.83, 7.272, 22.419], [7.275, 0.243, 15.542], [10.488, 7.724, 11.922], [6.73, 3.691, 15.452], [4.097, 6.467, 14.956], [3.561, 5.011, 18.246], [5.202, 2.166, 13.254], [8.82, 0.5, 16.455], [3.185, 0.823, 14.903], [7.186, 5.279, 16.194], [1.69, 7.726, 14.287], [5.964, 3.673, 13.894], [10.262, 10.298, 14.288], [1.795, 10.038, 19.938], [0.071, 7.423, 18.416], [7.145, 6.212, 14.642], [2.222, 1.105, 13.11], [1.546, 6.148, 16.361], [3.121, 8.334, 12.239], [7.069, 7.374, 18.441], [10.394, 10.084, 16.096], [1.61, 7.486, 12.565], [0.389, 6.958, 15.339], [3.579, 7.502, 18.288], [8.534, 5.876, 11.594]]}, "structure_after_r2SCAN": {"cell_angstrom": [10.5, 10.5, 29.0], "elements": "O O O O O Si O Si O O O O Si O Si O Si O Si O O O O Si O Si Si Si O Si O O O Si O Si Si O Si Si O O Si O O Si O Si O O O O O O O Si Si O O O O Si O O O O O O Si O O Si O Hf O O O O Hf Hf O O Hf O O Hf O O Hf O Hf O O O O O Hf O Hf O O O O O O O Hf O O O Hf Hf Hf O O Hf O Hf Hf O O O Hf Hf Hf O O O O O O Hf Hf Hf O O Hf O O O O O O Hf Ge O O Po O O O Po Ge O Ge O O O O O O O O Ge Ge Ge O O", "tags": "000101110101011001100000000101101110000000101101110011000101111110111101122221211211221121212222121122221221211221121212221111222112111211111212111111111111111111111111", "positions_angstrom": [[1.98, 3.914, 7.818], [7.871, 2.614, 7.936], [5.545, 5.747, 6.44], [5.239, 8.229, 10.422], [4.013, 0.08, 5.86], [1.387, 1.656, 12.094], [4.922, 2.434, 10.452], [2.067, 4.609, 11.092], [9.98, 6.447, 5.058], [7.981, 0.637, 13.834], [4.756, 4.007, 8.208], [6.883, 0.98, 11.246], [0.583, 4.335, 8.548], [7.308, 9.514, 9.575], [3.998, 9.038, 11.106], [0.914, 9.46, 8.798], [7.845, 2.907, 6.321], [1.687, 3.211, 11.796], [2.077, -0.076, 9.389], [8.814, 4.104, 5.8], [8.344, 1.584, 5.486], [6.611, 7.559, 8.117], [1.002, 4.284, 5.404], [5.262, 9.753, 6.476], [1.362, 9.98, 6.284], [8.335, 0.04, 6.008], [10.143, 5.045, 5.899], [9.391, 0.234, 13.081], [5.351, 8.254, 5.853], [9.262, 6.737, 12.439], [10.33, 1.464, 12.546], [2.798, 0.661, 8.112], [2.142, 5.753, 12.223], [8.012, 0.046, 10.579], [4.515, -0.022, 11.655], [9.176, 7.733, 5.697], [5.084, 4.227, 6.638], [10.095, 8.07, 6.993], [2.203, 3.553, 6.23], [0.196, 9.522, 7.349], [6.27, 3.27, 6.07], [4.989, 9.603, 8.063], [5.369, 1.35, 11.584], [9.394, 0.018, 7.263], [8.988, 0.986, 9.728], [4.859, 3.949, 9.814], [2.123, 1.965, 5.925], [6.917, 7.406, 14.047], [8.92, 9.933, 11.75], [3.516, 4.593, 10.403], [6.756, 10.362, 6.347], [8.835, 9.25, 5.079], [7.056, 8.631, 15.082], [0.175, 9.454, 17.603], [10.26, 2.956, 8.72], [2.582, 0.539, 6.512], [6.294, 7.138, 6.57], [3.047, 9.26, 9.861], [7.734, 7.048, 5.889], [8.018, 7.699, 12.892], [8.346, 3.445, 10.35], [7.519, 4.57, 11.104], [7.091, 3.921, 12.501], [5.282, 7.367, 13.709], [1.697, 0.846, 10.689], [10.331, 5.324, 7.501], [6.148, 4.848, 10.267], [0.943, 4.991, 9.975], [8.834, 2.475, 9.2], [9.968, 5.868, 13.64], [3.7, 4.014, 5.822], [5.998, 8.728, 9.057], [9.858, 7.796, 15.678], [1.869, 6.499, 22.024], [5.366, -0.184, 23.551], [0.118, 0.129, 21.725], [5.365, 2.623, 23.489], [1.911, 4.008, 19.692], [8.869, 1.249, 22.019], [5.457, 0.153, 18.117], [8.939, 5.243, 16.207], [1.866, -0.184, 23.546], [3.597, 2.912, 19.331], [3.646, 9.644, 17.876], [5.37, 7.876, 23.498], [5.37, 6.5, 22.028], [1.688, -0.007, 15.932], [8.956, 9.287, 19.623], [3.619, 9.164, 23.123], [1.902, 6.75, 19.855], [0.12, 9.166, 23.121], [4.432, 4.433, 13.768], [3.618, 0.13, 21.731], [8.869, 5.063, 23.549], [5.364, 5.062, 23.551], [7.122, 7.908, 21.546], [1.836, 0.2, 18.167], [0.118, 5.382, 21.729], [8.829, 0.279, 18.281], [5.312, 6.786, 19.898], [1.867, 5.062, 23.544], [3.618, 5.383, 21.729], [1.865, 2.623, 23.484], [7.118, 5.384, 21.736], [3.415, 1.598, 17.326], [3.612, 2.652, 21.534], [0.116, 3.912, 23.114], [5.475, 5.612, 16.178], [0.118, 7.903, 21.543], [8.903, 6.785, 19.92], [0.122, 2.891, 19.428], [3.614, 3.913, 23.115], [5.367, 1.248, 22.022], [8.791, 4.01, 19.622], [8.837, 1.531, 19.916], [7.12, 9.166, 23.127], [5.216, 1.486, 19.689], [1.867, 1.248, 22.015], [7.144, 8.13, 19.43], [1.872, 7.874, 23.493], [8.867, 2.624, 23.488], [0.113, 2.654, 21.53], [1.846, 5.451, 18.152], [5.297, 5.536, 18.285], [0.131, 8.085, 19.448], [7.179, 1.508, 17.963], [7.116, 2.657, 21.536], [7.118, 0.134, 21.738], [8.87, 7.875, 23.501], [0.158, 4.252, 17.986], [5.705, 0.367, 15.891], [7.116, 3.913, 23.12], [7.098, 2.901, 19.392], [3.619, 8.173, 19.4], [5.386, 9.267, 19.639], [8.873, -0.183, 23.548], [8.966, 5.492, 18.237], [2.015, 1.484, 19.77], [7.027, 4.267, 17.681], [5.369, 4.023, 19.66], [0.099, 1.429, 18.029], [3.627, 7.906, 21.541], [7.129, 9.519, 17.901], [8.87, 6.502, 22.029], [7.282, -0.148, 15.262], [10.531, 7.602, 11.807], [6.731, 3.291, 15.178], [4.056, 6.139, 14.824], [3.605, 4.308, 17.842], [5.226, 1.95, 13.107], [8.859, -0.028, 16.164], [3.34, 0.937, 15.203], [7.26, 4.834, 15.888], [1.635, 7.45, 14.271], [5.924, 3.465, 13.666], [10.359, 9.845, 14.026], [1.81, 9.283, 19.602], [0.126, 6.737, 18.014], [7.207, 5.877, 14.428], [2.348, 1.222, 13.371], [1.538, 5.545, 15.996], [3.064, 8.342, 12.232], [7.129, 6.705, 18.057], [10.373, 9.476, 15.765], [1.618, 7.392, 12.53], [0.307, 6.424, 15.116], [3.627, 6.833, 17.869], [8.551, 5.793, 11.321]]}, "run_times": ["melt and quench of 2 cells with the learned potential PET-MAD, 64 runs (168 atoms): 3,401 to 5,595 s each on 4 vCPUs (AMD EPYC, Intel Xeon).", "r²SCAN relaxation, 128 runs (168 atoms): 415 to 2,333 s each on 16 vCPUs (AMD EPYC, Intel Xeon).", "HSE06 single point, 4 runs (168 atoms): 967 to 1,011 s each on 16 vCPUs (AMD EPYC)."]}